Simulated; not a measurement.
{"formula": "Nb2FeIr5", "space_group": "Amm2", "property": "altermagnetism and spin splitting", "method": {"name": "r²SCAN", "program": "dft", "known_error": "Its classing of a given order agreed with a second analysis for all 137 antiferromagnets in our tests, so it is as sure as the calculated order and structure."}, "notes": ["The values leave out spin–orbit coupling.", "The remaining notes are on the crystal's structure and ground state.", "r²SCAN puts the magnetic metals Cr, Fe and Co too low in energy beside many of their compounds, so one that has been made can seem unstable, most of all where that element is among its competing phases.", "r²SCAN can give a metal moments that are too large, or that the real one lacks, and can choose the wrong order."], "values": {"is_altermagnet": false, "largest_spin_moment_within_a_sphere_μB": 2.83}, "structure": {"cell": {"a": 4.446, "b": 5.534, "c": 9.526}, "sites": [["Nb", "2a", 0, 0, 0], ["Nb", "2b", 0.5, 0, 0.3284], ["Fe", "2a", 0, 0, 0.503], ["Ir", "2b", 0.5, 0, 0.8268], ["Ir", "4d", 0, 0.2443, 0.7492], ["Ir", "4e", 0.5, 0.2427, 0.5779]], "relaxed_in": "r²SCAN", "starting_structure": "a calculated one from the Open Quantum Materials Database"}, "ground_state": {"method": "r²SCAN", "program": "dft", "energy_above_hull_meV_per_atom": 38, "magnetic_order": "antiferromagnetic"}, "notes_on_the_results": {"notes": ["In the calculated order, spins are parallel out to 4.45 Å, and opposed in all of the Fe–Fe pairs at 5.51 Å and in none at 5.53 Å. The real crystal's pattern can be another.", "It isn't an altermagnet, since a translation takes one spin's atoms to the other's, which makes the two spins' bands the same at every k-point. None of the orders that were searched is one."]}}